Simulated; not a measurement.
{"formula": "Sr3SnBi4", "space_group": "Pmn2_1", "property": "electric field gradients and quadrupole couplings", "method": {"name": "r²SCAN+rVV10", "program": "dft", "known_error": "In our tests on 74 crystals, 83 quadrupole couplings of various elements lay typically 10% from the measured ones, and within 25% four times in five, though small ones can be far off."}, "notes": ["The gradients are for atoms at rest. Vzz is the tensor's principal value of largest size. A coupling is the size of eQVzz/h, for the isotope's tabulated quadrupole moment Q (Stone, IAEA, INDC(NDS)-0833, 2021, and for Bi arXiv:2503.19488). A site's number counts its element's sites in the structure's order. The gradients are calculated with harder PAW data than usual, which can change the gradients at elements other than Bi by about a tenth.", "Spin–orbit coupling is left out, which can move the gradients at and beside Sn and Bi. In our tests it moved some heavy elements' by next to nothing, and Bi's in Bi₂Se₃ by over half."], "caution": "Some of these results are doubtful; see the notes after them.", "structure": {"cell": {"a": 11.173, "b": 6.924, "c": 6.913}, "sites": [["Sr", "2a", 0, -0.006, 0], ["Sr", "4b", 0.2458, 0.3206, 0.2711], ["Sn", "2a", 0, 0.3859, 0.5822], ["Bi", "2a", 0, 0.4906, 0.007], ["Bi", "2a", 0, 0.9477, 0.5027], ["Bi", "4b", 0.2434, 0.8155, 0.28]], "relaxed_in": "r²SCAN+rVV10", "starting_structure": "a calculated one from the Alexandria database"}, "values": {"sites": {"Sr1": {"Vzz_1e21_V_per_m2": -1.9, "asymmetry": 0.99, "isotope": "87Sr", "quadrupole_coupling_size_MHz": 14.0, "highest_NQR_line_MHz": 2.13}, "Sr2": {"Vzz_1e21_V_per_m2": 2.55, "asymmetry": 0.3, "isotope": "87Sr", "quadrupole_coupling_size_MHz": 18.8, "highest_NQR_line_MHz": 3.11}, "Sn": {"Vzz_1e21_V_per_m2": 6.4, "asymmetry": 0.07}, "Bi1": {"Vzz_1e21_V_per_m2": 56.9, "asymmetry": 0.89, "Vzz_axis": "towards a neighbouring Sn", "isotope": "209Bi", "quadrupole_coupling_size_MHz": 580, "highest_NQR_line_MHz": 90.2}, "Bi2": {"Vzz_1e21_V_per_m2": -57.7, "asymmetry": 0.32, "Vzz_axis": "at 78° to its shortest bond (to Sn)", "isotope": "209Bi", "quadrupole_coupling_size_MHz": 589, "highest_NQR_line_MHz": 97.3}, "Bi3": {"Vzz_1e21_V_per_m2": 82.7, "asymmetry": 0.26, "Vzz_axis": "along its bonds to Bi and Sn", "isotope": "209Bi", "quadrupole_coupling_size_MHz": 844, "highest_NQR_line_MHz": 140}}}, "ground_state": {"method": "r²SCAN+rVV10", "program": "dft", "energy_above_hull_meV_per_atom": 103, "magnetic_order": "none"}, "notes_on_the_results": {"notes": ["By Löwdin's projections, Bi1's p orbital along the axis of Vzz holds 0.97 electrons, and the two across it 1.27 each on average; Bi2's p orbital along the axis of Vzz holds 1.29 electrons, and the two across it 1.00 each on average; Bi3's p orbital along the axis of Vzz holds 0.90 electrons, and the two across it 1.27 each on average. These counts move charge from anions to cations, so they compare only between sites with like neighbours, and to about 0.03 electron. In our tests such counts followed large changes of a gradient, but not always those of about 10%.", "At Sr1, Sr2 and Sn, a coarser mesh of k-points may change the gradient by up to a quarter, or by 0.04 × 10²¹ V/m² where it is small.", "Where the asymmetry is near 1, Vzz's sign and axis say little."]}, "run_times": {"this_property": ["r²SCAN+rVV10 single point with electric field gradients, 2 runs (16 atoms, 800 eV cutoff): 1.7 min (150 k-points) and 4.1 min (392 k-points) on 16 vCPUs (Intel Xeon).", "r²SCAN+rVV10 single point (16 atoms, 150 k-points): 53 s on 16 vCPUs (Intel Xeon).", "Together these used 1.8 vCPU-hours."]}}